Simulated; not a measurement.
{"formula": "Be2GeSiN4", "space_group": "I-4", "property": "piezoelectric response", "method": {"name": "r²SCAN, from the Berry phases and stresses of strained cells, the Born charges and the vibrations at Γ, at 0 K", "program": "dft", "known_error": "In our tests of r²SCAN on three crystals like wurtzite, d₃₃ was 2 to 20% from the measured one, and a soft crystal's coefficients, or those whose electrons' and atoms' parts largely cancel, can be much further off."}, "notes": ["The coefficients are the independent ones of one domain, in Voigt's notation, with x along a and y in the plane of a and b. e is for a held strain, and d for a free crystal.", "The remaining notes are on the crystal's structure and ground state.", "The gap in r²SCAN is typically 20 to 30% too narrow, by our tests."], "caution": "Some of these results are doubtful; see the notes after them.", "structure": {"cell": {"a": 4.115, "c": 8.267}, "sites": [["Be", "2a", 0, 0, 0], ["Be", "2c", 0, 0.5, 0.25], ["Ge", "2b", 0, 0, 0.5], ["Si", "2d", 0, 0.5, 0.75], ["N", "8g", 0.2377, 0.2441, 0.8704]], "relaxed_in": "r²SCAN", "starting_structure": "a calculated one from the Open Quantum Materials Database"}, "values": {"largest_longitudinal_e_C_per_m2": 0.1, "largest_longitudinal_d_pC_per_N": 0.2, "largest_shear_d_pC_per_N": 0.5, "size_of_hydrostatic_d_pC_per_N": 0.0, "largest_longitudinal_g_mV_m_per_N": 3.2, "largest_thickness_coupling_k2_percent": 0.0, "largest_shear_thickness_coupling_k2_percent": 0.1, "largest_clamped_film_e31f_C_per_m2": 0.11, "largest_harvesting_figure_GPa": 0.2, "e_C_per_m2": {"e14": 0.09, "e15": -0.05, "e31": -0.05, "e36": 0.02}, "d_pC_per_N": {"d14": 0.4, "d15": -0.2, "d31": -0.2, "d36": 0.1}, "elastic_constants_GPa": {"C11": 363, "C12": 145, "C13": 152, "C33": 391, "C44": 229, "C66": 222, "C16": -1.5}}, "ground_state": {"method": "r²SCAN", "program": "dft", "energy_above_hull_meV_per_atom": 7, "magnetic_order": "none"}, "notes_on_the_results": {"notes": ["The longitudinal e is largest in size along (x, y, z) = (0.36, 0.73, 0.58), at +0.10 C/m². Of that, +0.74 comes from the electrons with the atoms held, and −0.64 from the atoms' shifts.", "A plate's most nearly longitudinal thickness vibration has a coupling k² of under 0.1%, however the plate is cut. A shear thickness vibration's k² is up to 0.1%, with the normal along (x, y, z) = (0.49, 0.87, 0.00).", "In a film that its substrate holds in the plane, the transverse coefficient e₃₁,f, which is the charge on its faces for a stretch in the plane, is up to 0.11 C/m² in size, with the film's normal along (x, y, z) = (−0.16, 0.96, 0.22). The harvesting figure e₃₁,f²/ε is up to 0.2 GPa, with the normal along (x, y, z) = (−0.17, 0.96, 0.21), where the film's relative permittivity is 8.6.", "In size, the largest longitudinal d is 0.2 pC/N, along (x, y, z) = (0.31, 0.76, 0.58). The largest voltage coefficient g of a plate with electrodes on its faces, which is d over the free crystal's permittivity, both along its normal, is 3.2 mV m/N, along (x, y, z) = (0.31, 0.76, 0.57). The largest shear coefficient of any cut is 0.5 pC/N in size, with the field along (x, y, z) = (0.49, 0.87, 0.00), and the shear in a plane that contains the field. The crystal isn't polar, so an equal pressure on all sides gives no polarisation.", "The electrons' and the atoms' parts largely cancel, so e and the figures that follow from it are rough."]}, "run_times": {"this_property": ["r²SCAN DFPT Γ-point phonons, permittivity and Born charges with their ground state (8 atoms, 128 k-points, 256-point k-mesh for the field's response in a reduced basis): 48 s on 16 vCPUs (AMD EPYC).", "r²SCAN single point with Berry-phase polarisation, 5 runs (8 atoms, 6×6×6 k-mesh): 5 to 12 s each on 4 vCPUs (AMD EPYC), summing to 42 s.", "Together these used 16 vCPU-minutes."]}}